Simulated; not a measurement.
{"formula": "KPI4", "space_group": "C2", "property": "effective masses", "method": {"name": "r²SCAN+rVV10 without spin–orbit coupling or phonons, as the bare bands' conductivity masses, averaged over each edge's carriers at 300 K", "program": "The DFT code and BoltzTraP2 26.3.1", "known_error": "In our tests against HSE06 with spin–orbit coupling, r²SCAN's mean masses were 8% off for the electrons of 12 semiconductors and 13% off for the holes of nine, which were mostly too light."}, "notes": ["The layers lie in the bc plane.", "A carrier's mass is the harmonic mean over directions.", "The distance to the next band is the least at one k-point, among the states within 0.1 eV of the edge.", "Spin–orbit coupling on its heavy atoms can change the masses markedly.", "Coordinates of k are in the reciprocal axes of the conventional cell.", "The remaining notes are on the crystal's structure and ground state.", "The gap of a halide in r²SCAN+rVV10 is typically 25 to 35% too narrow, by our tests.", "With spin–orbit coupling a gap in r²SCAN+rVV10 is usually too narrow, so it needn't be nearer the real one than the gap without."], "structure": {"cell": {"a": 12.908, "b": 4.622, "c": 8.391, "beta": 103.46}, "sites": [["K", "2a", 0, 0, 0], ["P", "2b", 0, 0.4402, 0.5], ["I", "4c", 0.1273, 0.108, 0.4091], ["I", "4c", 0.138, 0.502, 0.8163]], "relaxed_in": "r²SCAN+rVV10", "starting_structure": "a calculated one from the Alexandria database"}, "values": {"electron_mass_mₑ": 1.8, "electron_masses_by_direction_mₑ": {"at 5° from a": 1.2, "along b": 1.5, "at 5° from the normal to the ab plane": 6.9}, "electron_mass_within_layers_mₑ": 2.2, "electron_density_of_states_mass_mₑ": 2.2, "effective_density_of_conduction_states_at_300_K_per_cm3": 8.2e+19, "conduction_bottom_at": "zone-boundary point k = (1, 0, 0)", "distance_to_the_next_conduction_band_eV": 0.07, "hole_mass_mₑ": 1.0, "hole_masses_by_direction_mₑ": {"at 24° from [101]": 0.37, "along b": 8.3, "along [10−1]": 13}, "hole_mass_within_layers_mₑ": 1.2, "hole_density_of_states_mass_mₑ": 5.0, "effective_density_of_valence_states_at_300_K_per_cm3": 2.8e+20, "valence_top_at": "zone-boundary point k = (1, 0, 0)", "distance_to_the_next_valence_band_eV": 0.24}, "ground_state": {"method": "r²SCAN+rVV10", "program": "dft", "energy_above_hull_meV_per_atom": 64, "magnetic_order": "none"}, "notes_on_the_results": {"notes": ["The remaining notes are on the crystal's structure and ground state.", "The crystal's relaxation began in space group P1 with 6 atoms in the primitive cell, and ended within 0.03 Å of the higher symmetry of space group C2."]}, "run_times": {"this_property": ["r²SCAN+rVV10 single point with band energies, 5 runs (6 atoms, 48 k-points): from 7 s (bands at 268 k-points) to 20 s (bands at 320 k-points) on 16 vCPUs, summing to 56 s.", "r²SCAN+rVV10 single point with band energies (6 atoms, 48 k-points, bands at 1 k-point): 7 s on 4 vCPUs (AMD EPYC).", "BoltzTraP2, band interpolation and Boltzmann transport (6 atoms, 6 bands, 656 irreducible k-points): 12 s on 4 vCPUs (AMD EPYC).", "Together these used 16 vCPU-minutes."]}}